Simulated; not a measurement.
{"formula": "GeP2", "space_group": "Pbam", "property": "point defect", "of": {"defect": "As on P's site", "site": ["P", "4h", 0.1123, 0.6121, 0.5]}, "method": {"name": "DD-RSH-CAM supercell at one k-point, with the atoms held where r²SCAN+rVV10 left them after a search in PBEsol, and corrected for its size", "program": "VASP 6.6.1, with our DFT code for the band gap and the permittivities, and pydefect 0.10.1 for the correction"}, "notes": ["Charges from +2 to −2 were calculated, in a supercell of 72 atoms whose images lie 10.1 Å apart. There, at one mean-value k-point, away from Γ, VASP relaxed 15 defect structures with PBEsol, and then, with r²SCAN+rVV10, the best at each charge that the defect held. A relaxation stops, often at its first step in the second functional, once it is predicted to gain under 4 meV more in the first or 8 meV in the second, and that gain is counted. One that runs out of steps may have up to 50 meV left. The size correction (after Kumagai and Oba) uses a static permittivity of 9.5 to 12.1 by axis. Of three sites it is on the one that is lowest at a charge of 0, by 0.16 and 0.18 eV in PBEsol. Its other charges were started only there, and on another site its levels may differ. Of the four sites that P has, only three were calculated.", "An electron that might trap itself beside it wasn't sought. Only the nearest neighbours are listed, so longer bonds may be left out.", "The remaining notes are on the crystal's structure and ground state.", "The gap in r²SCAN+rVV10 is typically 20 to 30% too narrow, by our tests."], "caution": "The crystal's structure or ground state is in some doubt; see the notes after the results.", "values": {"host_band_gap_eV": 1.65, "stable_charges": [0], "transition_levels": []}, "structure": {"cell": {"a": 10.056, "b": 14.477, "c": 3.504}, "sites": [["Ge", "4g", 0.0849, 0.1429, 0], ["Ge", "4h", 0.1978, 0.7686, 0.5], ["P", "4g", 0.1561, 0.2957, 0], ["P", "4g", 0.2242, 0.5486, 0], ["P", "4h", 0.0542, 0.8959, 0.5], ["P", "4h", 0.1123, 0.6121, 0.5]], "relaxed_in": "r²SCAN+rVV10", "starting_structure": "a guess, made by putting other elements into another crystal's structure, and relaxing or resizing it with learned potentials"}, "ground_state": {"method": "r²SCAN+rVV10", "program": "our DFT code", "energy_above_hull_meV_per_atom": 3, "magnetic_order": "none"}, "notes_on_the_results": {"notes": ["VASP then ran DD-RSH-CAM on one of the defect's structures and on the perfect cell, with the atoms held. Those are the states that were stable in r²SCAN or might become so, and the hybrid hasn't tested any other charge. The valence-band top is the perfect cell's highest level, moved by r²SCAN's step from its k-point to the true top, and the gap of 1.6 eV is DD-RSH-CAM's by our DFT code. DD-RSH-CAM's share of exact exchange falls from 100% at short range to 10% at long range, which is the inverse of the crystal's electronic permittivity, and is half way between at 0.4 Å.", "The defect is neutral at every Fermi level, with no level found in the gap. No positive state was found to be stable in the gap. No negative state was found to be stable in the gap.", "Counting from the valence-band top, the study from r²SCAN+rVV10's energies, in HSE06's gap of 1.6 eV, has no level in the gap.", "At a charge of 0, it has 2 P at 2.40 Å and 1 Ge at 2.54 Å, where P had 2 P at 2.28 Å and 1 Ge at 2.42 Å.", "The remaining notes are on the crystal's structure and ground state.", "Learned potentials relaxed some other structures of this formula and put them higher, and DFT didn't calculate them, so one may still be lower."], "on_the_method": {"known_error": "This sort of defect wasn't checked systematically, but donors' levels deeper than 0.1 eV were 0.4 eV from measured ones on average, and anion vacancies' 0.2 eV."}}, "run_times": {"this_property": ["Our DFT code, r²SCAN DFPT permittivity and Born charges with their ground state (24 atoms, 60 k-points, further k-points of its own for the field's response): 90 s on 16 vCPUs (AMD EPYC).", "Our DFT code, RPA@r²SCAN dielectric matrix at one q-point with its ground state (24 atoms, 3 k-points, 2,128 empty bands, 100 eV screening cutoff): 2.5 min on 16 vCPUs (Intel Xeon).", "Our DFT code, DD-RSH-CAM single point (24 atoms, 32 k-points): 3.1 min on 32 vCPUs (Intel Xeon).", "Our DFT code, DD-RSH-CAM's screened stand-in single point with band energies (24 atoms, 32 k-points, bands at 3 k-points): 3.4 min on 32 vCPUs (Intel Xeon).", "Our DFT code, r²SCAN single point (24 atoms, 20 k-points): 12 s on 4 vCPUs (AMD EPYC).", "Our DFT code, r²SCAN single point (24 atoms, 84 k-points): 12 s on 16 vCPUs (AMD EPYC).", "Our DFT code, r²SCAN single point with band energies, 2 runs (24 atoms, 20 k-points): 8 s (bands at 14 k-points) and 15 s (bands at 43 k-points) on 16 vCPUs (AMD EPYC).", "Our DFT code, r²SCAN single point with band energies, 2 runs (24 atoms, 20 k-points): 14 s (bands at 7 k-points) and 17 s (bands at 12 k-points) on 4 vCPUs (AMD EPYC).", "Our DFT code, HSE06 single point with band energies (24 atoms, 32 k-points, bands at 3 k-points): 3.4 min on 32 vCPUs (Intel Xeon).", "Our DFT code, r²SCAN single point with band energies (24 atoms, 32 k-points, bands at 4 k-points): 28 s on 4 vCPUs (Intel Xeon).", "Our DFT code, r²SCAN DFPT Γ-point phonons, permittivity and Born charges with their ground state (24 atoms, 60 k-points, further k-points of its own for the field's response): 7.1 min on 16 vCPUs (Intel Xeon).", "pydefect, finite-size charge corrections, 11 runs: 2 to 4 s each on 4 vCPUs (AMD EPYC), summing to 33 s.", "Its runs, timed or not, include those on the perfect crystal, and the semilocal search for the defect's structures."]}}